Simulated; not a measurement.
{"formula": "BaPtIn", "space_group": "P2_13", "property": "Bader charges", "method": {"name": "r²SCAN, with Bader's analysis of the density", "program": "our DFT code", "known_error": "In our tests on over 100 crystals, our DFT code's and VASP's mean charges of an element differed by 0.01 e in the median, and by about 0.3 e at most, in perchlorates, where our DFT code's match a calculation with all the electrons."}, "notes": ["A Bader charge is not an oxidation state: in a salt it's usually smaller, and in an alloy it also counts how the atoms share the space.", "Our own script averages the atoms' charges, and gives any maximum of the density on a bond between two like atoms of a non-metal or metalloid to those atoms.", "Electrons between the atoms, as in an electride, count as an atom's unless the density has a maximum there.", "The values leave out spin–orbit coupling."], "structure": {"cell": {"a": 7.212}, "sites": [["Ba", "4a", 0.0769, 0.0769, 0.0769], ["Pt", "4a", 0.8173, 0.8173, 0.8173], ["In", "4a", 0.4074, 0.4074, 0.4074]], "relaxed_in": "r²SCAN", "starting_structure": "a calculated one from the Open Quantum Materials Database"}, "values": {"mean_charges_e": {"Ba": 1.29, "Pt": -1.48, "In": 0.19}, "mean_basin_volumes_Å3": {"Ba": 30.3, "Pt": 34.6, "In": 28.9}}, "ground_state": {"method": "r²SCAN", "program": "our DFT code", "energy_above_hull_meV_per_atom": 0, "magnetic_order": "none"}, "run_times": {"this_property": ["Our DFT code, r²SCAN single point with Bader charges (12 atoms, 250 k-points): 42 s on 4 vCPUs (AMD EPYC)."]}}